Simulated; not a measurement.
{"formula": "CdTe", "space_group": "F-43m", "property": "a dopant's or impurity's charge states, levels and formation energy", "of": {"defect": "Fe on Cd's site"}, "series": ["Guests on Cd's site in CdTe (F-43m)", "Fe on Cd's site in different crystals"], "results": {"r²SCAN+rVV10": {"method": {"name": "r²SCAN+rVV10 supercell at one k-point, searched from several starting structures in PBEsol, corrected for its size, and set against HSE06's band edges, with the energies of the states that are stable or nearly so from a larger supercell of 128 atoms", "program": "VASP 6.6.1 for the supercells and the alignment of the band edges, and our DFT code for the host's permittivities, gap in HSE06 and competing phases, with our own scripts for the search, the relaxations and the size correction", "known_error": "As it's run here, against 45 measured levels of 3d metals on a site (19 in Si or Ge), this method was 0.21 eV off on average, or 17% of the gap (101% at worst), and mostly too high, where guessing mid-gap is 24% off. Any that it didn't find in the gap (8) count as at its edge. That missed our pass mark, since it often mistook the change from one guest to another. As it's run here, 30 levels of 3d metals were 0.19 eV from measured ones on average, or 22% of their mean depth, and mostly too high. Any that it didn't find in the gap (1) count as at its edge. The tests of the method as it's run here weren't blind: the calculation, and our rules for which values count, were refined after results on those cases had been seen, though nothing was fitted to them. With earlier builds and no larger supercell, a blind test passed our mark on 28 levels of Ti to Cu, nearly all in tetrahedral semiconductors, whose depths were 0.18 eV from measured ones on average (21% of the mean depth), though both in gaps of over 3.5 eV were 0.8 eV too high. Formation energies were checked only for 8 interstitial 3d metals in Si, and were 0.43 eV (16%) from measured ones on average, and mostly too low.", "formation_energies": "They are VASP's, all raised by 0.01 eV, which is our DFT code's difference from it on single points at a charge of 0, each with its own elements. That is because VASP's PAW files here are lighter."}, "values": {"host_band_gap_in_HSE06_eV": 1.57, "stable_charges": [1, 0], "transition_levels": [{"charges": "+1/0", "above_valence_band_eV": 0.44, "below_conduction_band_eV": 1.14}], "formation_energy_with_fermi_level_at_valence_band_top_eV": {"+1": 0.04, "0": 0.48, "-1": 2.11}, "formation_energy_with_fermi_level_in_mid_gap_eV": 0.48, "growth_for_these_energies": {"favours_the_defect": "most", "chemical_potentials_from_elements_at_0_K_eV": {"Fe": 0.0, "Cd": -0.83}, "in_equilibrium_with": ["solid FeTe from the Materials Project"]}, "unpaired_electrons": {"+1": 5, "0": 4}, "capture_of_a_carrier": {"charge_before": 1, "captures": "electron", "zero_phonon_line_eV": 1.14, "relaxation_energy_eV": 0.15, "mean_phonon_energy_meV": 16, "huang_rhys_factor": 9.1, "classical_barrier_to_nonradiative_capture_eV": 1.65, "emission_peak_if_radiative_eV": 0.99, "emission_width_at_300_K_eV": 0.21}}, "bader_charges": {"method": "Bader's partition of r²SCAN+rVV10's density in our DFT code, on VASP's structures and spins, in units of e. They are usually much smaller than formal charges.", "by_the_cell's_charge": {"+1": {"guest": 0.88, "atom_that_it_replaces": 0.61, "nearest_neighbours": [{"element": "Te", "count": 4, "mean_charge": -0.61, "in_the_perfect_crystal": -0.61}]}, "0": {"guest": 0.79, "atom_that_it_replaces": 0.61, "nearest_neighbours": [{"element": "Te", "count": 4, "mean_charge": -0.66, "in_the_perfect_crystal": -0.61}]}}}, "second_code": {"method": "Our DFT code repeated the stable states in r²SCAN+rVV10 as single points on VASP's structures and spins, with its own PAW files and its own energies of the elements. It then searched each for a lower electronic state, with the spin free and the atoms held. The structures, the band edges, any change in a larger supercell and any hydrogen-like estimate are taken from the first calculation, so those aren't checked.", "levels_above_valence_band": {"(+1/0)": {"VASP_eV": 0.44, "dft_eV": 0.42, "difference_as_percent_of_the_gap": -0.7}}, "formation_energy_from_the_elements_in_mid_gap": {"VASP_eV": 1.3, "dft_eV": 1.31, "difference_as_percent": 0.4}, "search_by_charge": {"+1": "It found no state more than 0.05 eV lower.", "0": "It found no state more than 0.05 eV lower."}}}, "HSE06": {"method": {"name": "HSE06 supercell at one k-point, with the atoms relaxed from where r²SCAN+rVV10 left them after a search in PBEsol, and corrected for its size, with r²SCAN+rVV10's changes of energy in a larger supercell of 128 atoms", "program": "Our DFT code, after the semilocal runs in VASP 6.6.1, with our own scripts for the search, the relaxations and the size correction", "known_error": "As it's run here, against 45 measured levels of 3d metals on a site (19 in Si or Ge), this method was 0.18 eV off on average, or 16% of the gap (101% at worst), where guessing mid-gap is 24% off. Any that it didn't find in the gap (7) count as at its edge. That missed our pass mark, since it often mistook the change from one guest to another. As it's run here, 30 levels of 3d metals were 0.18 eV from measured ones on average, or 21% of their mean depth. Any that it didn't find in the gap (5) count as at its edge. The tests of the method as it's run here weren't blind: the calculation, and our rules for which values count, were refined after results on those cases had been seen, though nothing was fitted to them."}, "values": {"host_band_gap_eV": 1.58, "stable_charges": [0], "transition_levels": []}}, "DD-RSH-CAM": {"method": {"name": "DD-RSH-CAM supercell at one k-point, with the atoms relaxed from where r²SCAN+rVV10 left them after a search in PBEsol, and corrected for its size, with r²SCAN+rVV10's changes of energy in a larger supercell of 128 atoms", "program": "Our DFT code, after the semilocal runs in VASP 6.6.1, with our own scripts for the search, the relaxations and the size correction", "known_error": "As it's run here, against 42 measured levels of 3d metals on a site (19 in Si or Ge), this method was 0.23 eV off on average, or 19% of the gap (89% at worst), where guessing mid-gap is 24% off. Any that it didn't find in the gap (7) count as at its edge. That missed our pass mark, since it often mistook the change from one guest to another. It gave no value for 3 more. As it's run here, 27 levels of 3d metals were 0.44 eV from measured ones on average, or 51% of their mean depth. We count that as a miss. Any that it didn't find in the gap (7) count as at its edge. It gave no value for 3 more, which may be the harder ones. The tests of the method as it's run here weren't blind: the calculation, and our rules for which values count, were refined after results on those cases had been seen, though nothing was fitted to them."}, "values": {"host_band_gap_eV": 1.96, "stable_charges": [0], "transition_levels": []}}}, "agreement": "The functionals r²SCAN+rVV10, HSE06 and DD-RSH-CAM disagree on whether this defect can turn positive (a donor level): in r²SCAN+rVV10 it is stable at a charge of +1 and 0; in HSE06 and DD-RSH-CAM at 0. A level counts here however deep it is, and needn't dope the crystal. No level has a value in two of them. These results aren't independent: the hybrids start from r²SCAN+rVV10's structures and spins, or from each other's, and try no other charge, and r²SCAN+rVV10 takes HSE06's band edges.", "formation_energy_from_the_elements_in_mid_gap": {"about": "The guest comes from its element at 0 K, and any atom that it replaces returns to its own, so no compound limits their chemical potentials. The Fermi level is in the middle of HSE06's gap, and each method has its own lowest charge there. The elements have r²SCAN's structures and magnetic orders in each method, but for weak moments and moves worth under 0.05 eV, and any change that r²SCAN found in a larger supercell is added in each. Unless it's noted otherwise, the r²SCAN and rev-vdW-DF2 values are VASP's, shifted by our DFT code's difference from it on single points in r²SCAN. The HSE06 value comes from the same code and supercells as its levels, with no dispersion forces. The rev-vdW-DF2 value comes from single points in VASP on r²SCAN's structures and spins, at each charge within 0.5 eV of the lowest in r²SCAN. HSE06's and rev-vdW-DF2's formation energies haven't been checked against measurements. HSE06's value rests on elemental Fe, and a hybrid is poorly suited to a magnetic metal.", "r²SCAN+rVV10": {"program": "VASP, shifted towards our DFT code", "charge": 0, "energy_eV": 1.31}, "HSE06": {"program": "our DFT code", "charge": 0, "energy_eV": 0.4, "by_charge_with_fermi_level_at_valence_band_top_eV": {"0": 0.4}}, "rev-vdW-DF2": {"program": "VASP, shifted towards our DFT code", "charge": 0, "energy_eV": 1.52}, "agreement": {"on_the_sign": "they agree", "spread_eV": 1.12, "spread_as_percent_of_the_mean_size": 104}}, "explaining_quantities": {"about": "These are for the first supercell, and the charges that came out stable, except those whose energy is only an estimate. Each functional relaxes from the last one's structure, and stops once it's predicted to gain under 8 meV more (16 in r²SCAN, after its first step), so distances may be a few hundredths of an Å off its own minimum, or still the last one's. One k-point can split bonds that should be equal, by as much as 6% for a soft centre in a narrow gap, and so a splitting of that size doesn't show a real distortion. A guest's move off its site may be false too. Orbitals are Kohn–Sham ones at the supercell's one k-point, which misses the band edges, and count from that functional's own valence-band top with no correction for the cell's charge, so they aren't transition levels. The nearest atoms needn't all be bonded.", "host_band_edges_on_r²SCAN+rVV10's_structure_with_the_mean_potentials_aligned": {"r²SCAN+rVV10": {"valence_band_top_eV": 0.0, "conduction_band_bottom_eV": 1.17}, "HSE06": {"valence_band_top_eV": -0.25, "conduction_band_bottom_eV": 1.32}}, "host_static_permittivity_in_r²SCAN_principal_values": [10.4, 10.4, 10.4], "r²SCAN+rVV10": {"moments_and_shares": "within VASP's atomic spheres", "nearest_atoms_of_the_replaced_atom_Å": {"Te": [2.81, 2.82, 2.83, 2.83]}, "by_charge": {"+1": {"nearest_atoms_Å": {"Te": [2.62, 2.63, 2.65, 2.65]}, "guest_off_its_site_Å": 0.04, "largest_move_of_a_host_atom_Å": 0.22, "the_cell's_moment_μB": 5, "moment_on_the_guest_μB": 3.63, "highest_filled_orbital": {"eV": -0.08, "percent_on_the_guest": 2}, "lowest_empty_orbital": {"eV": 0.53, "percent_on_the_guest": 84}}, "0": {"nearest_atoms_Å": {"Te": [2.67, 2.67, 2.67, 2.67]}, "guest_off_its_site_Å": 0.05, "largest_move_of_a_host_atom_Å": 0.18, "the_cell's_moment_μB": 4, "moment_on_the_guest_μB": 3.41, "highest_filled_orbital": {"eV": 0.32, "percent_on_the_guest": 87}, "lowest_empty_orbital": {"eV": 1.15, "percent_on_the_guest": 91}}}}, "HSE06": {"moments_and_shares": "Hirshfeld's and Voronoi's, in our DFT code", "nearest_atoms_of_the_replaced_atom_Å": {"Te": [2.81, 2.82, 2.83, 2.83]}, "by_charge": {"0": {"nearest_atoms_Å": {"Te": [2.71, 2.71, 2.71, 2.71]}, "guest_off_its_site_Å": 0.05, "largest_move_of_a_host_atom_Å": 0.14, "the_cell's_moment_μB": 4, "moment_on_the_guest_μB": 3.65, "highest_filled_orbital": {"eV": -0.09, "percent_on_the_guest": 1}, "lowest_empty_orbital": {"eV": 2.37, "percent_on_the_guest": 73}}}}, "DD-RSH-CAM": {"moments_and_shares": "Hirshfeld's and Voronoi's, in our DFT code", "nearest_atoms_of_the_replaced_atom_Å": {"Te": [2.81, 2.82, 2.83, 2.83]}, "by_charge": {"0": {"nearest_atoms_Å": {"Te": [2.75, 2.75, 2.75, 2.75]}, "guest_off_its_site_Å": 0.05, "largest_move_of_a_host_atom_Å": 0.1, "the_cell's_moment_μB": 4, "moment_on_the_guest_μB": 3.84, "highest_filled_orbital": {"eV": -0.1, "percent_on_the_guest": 1}, "lowest_empty_orbital": {"eV": 2.95, "percent_on_the_guest": 2}}}}}, "structure": {"host": {"relaxed_in": "r²SCAN+rVV10", "relaxed_by": "our DFT code", "cell": {"a": 6.517}, "sites": [["Cd", "4a", 0, 0, 0], ["Te", "4c", 0.25, 0.25, 0.25]], "starting_structure": "a measured one from the Crystallography Open Database"}, "defect_in_r²SCAN+rVV10": {"supercell_vectors_Å": [[9.775, 0.0, -9.775], [0.0, 9.775, -9.775], [9.775, 9.775, 0.0]], "the_16_nearest_atoms_from_the_guest_by_charge_Å": {"+1": [["Te", 1.5, 1.54, 1.5], ["Te", -1.51, 1.54, -1.5], ["Te", -1.54, -1.51, 1.54], ["Te", 1.54, -1.51, -1.53], ["Cd", -3.25, -3.21, -0.02], ["Cd", -0.01, -3.21, -3.25], ["Cd", 0.03, -3.21, 3.26], ["Cd", 3.26, -3.21, 0.03], ["Cd", -3.25, 0.04, -3.25], ["Cd", 3.25, 0.05, 3.26], ["Cd", 3.26, 0.07, -3.25], ["Cd", -3.25, 0.07, 3.26], ["Cd", -3.25, 3.29, 0.03], ["Cd", 0.02, 3.29, -3.25], ["Cd", 3.26, 3.29, -0.01], ["Cd", -0.01, 3.29, 3.26]], "0": [["Te", -1.54, -1.52, 1.55], ["Te", 1.56, -1.52, -1.54], ["Te", 1.52, 1.58, 1.52], ["Te", -1.52, 1.58, -1.52], ["Cd", 0.01, -3.19, -3.24], ["Cd", -3.24, -3.19, 0.01], ["Cd", 0.0, -3.19, 3.25], ["Cd", 3.25, -3.19, 0.01], ["Cd", -3.23, 0.08, -3.23], ["Cd", 3.24, 0.06, -3.22], ["Cd", -3.22, 0.06, 3.24], ["Cd", 3.24, 0.08, 3.24], ["Cd", -3.23, 3.28, -0.01], ["Cd", 3.24, 3.28, 0.02], ["Cd", -0.01, 3.29, -3.23], ["Cd", 0.02, 3.29, 3.24]]}}}, "notes": {"on all the methods": ["Charges from +2 to −2 were calculated, in a supercell of 54 atoms whose images lie 13.8 Å apart. There, at one mean-value k-point, away from Γ, VASP relaxed 37 defect structures with PBEsol, and then, with r²SCAN+rVV10, the best at each charge that the defect held. A relaxation stops, often at its first step in the second functional, once it is predicted to gain under 4 meV more in the first or 8 meV in the second (16 after its first step), and that gain is counted. One that runs out of steps may have up to 50 meV left. The size correction (after Kumagai and Oba) uses a static permittivity of 10.4. Of the structures in PBEsol, 12 began from random distortions, at charges of +1, 0 and −1. Where PBEsol left other forms near the best there, the lowest few were relaxed in r²SCAN+rVV10 too. That stage found no clearly lower state that is counted.", "An electron that might trap itself beside it wasn't sought.", "Only the nearest neighbours are listed, so longer bonds may be left out.", "Every value leaves out spin–orbit coupling, which in r²SCAN+rVV10 narrows the host's gap by 0.26 eV (22%).", "The host was relaxed with its symmetry kept. On a coarser k-mesh that both codes took, VASP's gap with the supercell's PAW files differs from our DFT code's in HSE06 by −0.092 eV (−5.8%), and in DD-RSH-CAM by −0.060 eV (−3.1%). The conduction-band bottom is set by our DFT code's gap, so depths below it from VASP's cells would change by as much against VASP's own.", "DD-RSH-CAM's share of exact exchange comes from the electronic permittivity in r²SCAN, and wasn't made self-consistent. Fitted to the screening in the random-phase approximation on r²SCAN's bands, its inverse range is 1.14 Å⁻¹.", "The search can still miss a lower structure. In 91 settled defects of a random sample, twelve further random starting structures at each charge that they held lowered the least energy at some Fermi level by over 0.1 eV in 11, in r²SCAN's first supercell. The median of those falls was 0.4 eV (17% of the gap), and the largest 1.9 eV. Counting unstable charges too, 27 of 424 states fell by over 0.1 eV. This record's values include no such further random structures.", "These energies rest on one k-point, even in the larger supercell. ", "To scale any error here, 0.1 eV is 6.3% of this crystal's gap in HSE06. The tests and other runs of ours that the methods' notes cite mostly used earlier builds of the programs."], "on r²SCAN+rVV10": ["Aligned by the mean electrostatic potential, HSE06's valence-band top lies 0.25 eV below r²SCAN+rVV10's, and its conduction-band bottom 0.15 eV above r²SCAN+rVV10's, whose gap is 1.17 eV with the supercell's settings. Unless it is said below, a deep level stays put while those edges move, so its depth changes by that edge's shift.", "With r²SCAN+rVV10, VASP also relaxed the states that are stable or nearly so in a larger supercell, of 128 atoms whose images lie 18.4 Å apart, and corrected them likewise. That changed their energies by −0.04 eV at +1, −0.02 eV at 0 and −0.02 eV at −1. Relaxations with four k-points were also run there, but one of them didn't finish, moved the far atoms too or let a carrier into a band, so these energies are the one k-point's. The results include those changes, while the structures and the relaxation that follows a capture are the first cell's. Any other charge takes the change of the nearest one that was repeated. Counting from the valence-band top, the first cell alone gave (+1/0) at 0.42 eV.", "No negative state was found to be stable in the gap (though the crossing (0/−1) lies only 0.06 eV inside the conduction band).", "At a charge of 0, with four unpaired electrons and 94% of the atoms' spin on one Fe, it has 4 Te at 2.67 Å, where Cd had 4 Te at 2.82 Å. At a charge of +1, with five unpaired electrons and 84% of the atoms' spin on one Fe, it has 4 Te at 2.64 Å, where Cd had 4 Te at 2.82 Å.", "At a charge of +1 the defect can capture an electron from the conduction-band bottom, which frees 1.14 eV. The atoms then move, by 1.8 amu^½ Å in mass-weighted distance, and give 0.15 eV to phonons, so the emission peaks at 0.99 eV. Of that relaxation, 0.06 eV is the correction for the cell's size, mostly for the ions' polarisation beyond it. The motion and its forces are only those within the cell. By the forces that set off that motion, the phonons' mean energy is 16 meV, and so the Huang–Rhys factor is 9.1. That makes the band 0.12 eV wide at half its height in the cold, and 0.21 eV at 300 K. The two states' parabolas cross 1.6 eV up, which is the classical barrier to capture without light. Any error in HSE06's gap passes into these energies. Stiff modes rule the phonons' mean energy, so the Huang–Rhys factor is a lower bound. This isn't the light of a transition within Fe's own d or f shells, which wasn't calculated. In our tests of an earlier version of this method in GaN, emission peaks were 0.15 to 0.9 eV too low, or 4 to 26% of its gap. This capture's relaxation rests on one k-point in the first supercell, and has no usable check on more. ", "Where Fe has a partly filled d or f shell, its levels are less sure, since r²SCAN misplaces such a shell.", "No formation energy is given at a charge of +2, where the spin that lay lowest in PBEsol had some of its charge in a band, so that the one that was kept may be an excited state.", "The chemical potentials rest on energies at 0 K in r²SCAN+rVV10, by our DFT code, of the elements, the host and any competing phases, each relaxed within its symmetry and searched for lower magnetic states in small cells. Those phases were picked from lists of known and predicted crystals by earlier calculations and learned potentials' estimates, so one may have been missed. Unmeasured cells that seem to be only the host with a little of the guest weren't counted.", "The formation energy depends only on the difference between the two chemical potentials, and other pairs may give the same."], "on HSE06": ["Our DFT code then relaxed the perfect cell and five of the defect's structures in HSE06, on the same lattice but without dispersion forces. The perfect cell's atoms hardly moved. The valence-band top is the perfect cell's highest level, moved by HSE06's step from its k-point to the true top, and the gap of 1.6 eV is HSE06's by our DFT code.", "At each structure's end our DFT code searched for a lower electronic state, with the net spin free. The atoms were held in that search, so it can miss a state that is lower only once they have moved. At a charge of +2 it found a state 1.87 eV lower, with a net moment of 4.0 μB, which isn't counted, since a carrier is in a band or a wide orbital there, which gains too much by exchange with itself in so small a cell.", "With r²SCAN+rVV10, VASP also relaxed the states that are stable or nearly so in a larger supercell, of 128 atoms whose images lie 18.4 Å apart, and corrected them likewise. That changed their energies by −0.04 eV at +1, −0.02 eV at 0 and −0.02 eV at −1. Relaxations with four k-points were also run there, but one of them didn't finish, moved the far atoms too or let a carrier into a band, so these energies are the one k-point's. HSE06 wasn't run in that cell, and its energies at those charges are given the same changes. Any other charge takes the change of the nearest one that was repeated.", "The defect is neutral at every Fermi level, with no level found in the gap. No positive state was found to be stable in the gap (though the crossing (+1/0) lies only 0.11 eV inside the valence band). No negative state was found to be stable in the gap (though the crossing (0/−1) lies only 0.35 eV inside the conduction band).", "Counting from the valence-band top, the study from r²SCAN+rVV10's energies, in the same gap, has (+1/0) at 0.44 eV.", "At a charge of 0, with four unpaired electrons and 91% of the atoms' spin on one Fe, it has 4 Te at 2.71 Å, where Cd had 4 Te at 2.82 Å.", "The defect's own relaxation in HSE06 gained 0.02 eV at +2, 0.00 eV at +1, 0.02 eV at 0 and 0.02 eV at −1.", "Where Fe has a partly filled d or f shell, its levels are less sure, since its starting structures and spins come from semilocal functionals, and a hybrid too can misplace such a shell."], "on DD-RSH-CAM": ["Our DFT code then relaxed the perfect cell and five of the defect's structures in DD-RSH-CAM, on the same lattice but without dispersion forces. The perfect cell's atoms hardly moved. The valence-band top is the perfect cell's highest level, moved by DD-RSH-CAM's step from its k-point to the true top, and the gap of 2.0 eV is DD-RSH-CAM's by our DFT code. DD-RSH-CAM's share of exact exchange falls from 100% at short range to 13% at long range, which is the inverse of the crystal's electronic permittivity, and is half way between at 0.4 Å.", "At each structure's end our DFT code searched for a lower electronic state, with the net spin free. The atoms were held in that search, so it can miss a state that is lower only once they have moved. At a charge of −1 it found a state 0.13 eV lower, with a net moment of 3.0 μB, which isn't counted, since a carrier is in a band or a wide orbital there, which gains too much by exchange with itself in so small a cell.", "With r²SCAN+rVV10, VASP also relaxed the states that are stable or nearly so in a larger supercell, of 128 atoms whose images lie 18.4 Å apart, and corrected them likewise. That changed their energies by −0.04 eV at +1, −0.02 eV at 0 and −0.02 eV at −1. Relaxations with four k-points were also run there, but one of them didn't finish, moved the far atoms too or let a carrier into a band, so these energies are the one k-point's. DD-RSH-CAM wasn't run in that cell, and its energies at those charges are given the same changes. Any other charge takes the change of the nearest one that was repeated.", "The defect is neutral at every Fermi level, with no level found in the gap. No positive state was found to be stable in the gap (though the crossing (+1/0) lies only 0.16 eV inside the valence band). No negative state was found to be stable in the gap.", "Counting from the valence-band top, the study from r²SCAN+rVV10's energies, in HSE06's gap of 1.6 eV, has (+1/0) at 0.44 eV. That puts (+1/0) 1.14 eV below HSE06's conduction-band bottom.", "At a charge of 0, with four unpaired electrons and 96% of the atoms' spin on one Fe, it has 4 Te at 2.75 Å, where Cd had 4 Te at 2.82 Å.", "In DD-RSH-CAM some of the charge is in a band at a charge of +2, so that state is left out.", "The defect's own relaxation in DD-RSH-CAM gained 0.02 eV at +1, 0.08 eV at 0 and 0.05 eV at −1.", "Where Fe has a partly filled d or f shell, its levels are less sure, since its starting structures and spins come from semilocal functionals, and a hybrid too can misplace such a shell."]}, "run_times": ["HSE06 single point, with a search for lower states, in our DFT code (54 atoms): 19 s on one H200.", "HSE06 relaxation, with a search for lower states, in our DFT code, 5 runs (54 atoms): 11 to 68 s each on one H200.", "HSE06 band edges of the host in our DFT code (2 atoms): 11 s on 16 vCPUs (AMD EPYC).", "HSE06 relaxation, with a search for lower states, in our DFT code (54 atoms): 29 s on one H100.", "DD-RSH-CAM single point, with a search for lower states, in our DFT code (54 atoms): 24 s on one H100.", "DD-RSH-CAM relaxation, with a search for lower states, in our DFT code, 4 runs (54 atoms): 15 to 153 s each on one H200.", "DD-RSH-CAM band edges of the host in our DFT code (2 atoms): 12 s on 16 vCPUs (AMD EPYC).", "DD-RSH-CAM relaxation, with a search for lower states, in our DFT code, 2 runs (54 atoms): 83 to 240 s each on one H100.", "HSE06 single point of a reference in our DFT code, 2 runs (1 to 2 atoms): 35 to 43 s each on 8 vCPUs (AMD EPYC).", "r²SCAN+rVV10 single point, with a search for lower states, in our DFT code, 3 runs (54 atoms): 105 to 311 s each on 8 vCPUs (AMD EPYC).", "r²SCAN+rVV10 single point of a reference in our DFT code, 2 runs (1 to 2 atoms): 4 s each on 8 vCPUs (AMD EPYC)."]}